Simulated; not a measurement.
{"material": "amorphous Sc₁O₁.₂₉N₀.₁₄ on monolayer MoS₂", "family": "amorphous insulators on monolayer channels", "design": {"channel": "MoS2", "host": "Sc", "guest": null, "share": 0.2, "nitrogen": 0.1}, "what": "one periodic stack of amorphous Sc₁O₁.₂₉N₀.₁₄ and monolayer MoS₂, with two interfaces", "formula": "Mo12Sc49H8N7O67S24", "method": "A stack is periodic, with one perfect trigonal prismatic sheet of 12 formula units between the two faces of a film of the insulator. The film was melted and quenched alone by the learned potential PET-MAD, with every mass set to 25 u, and four hydrogens on each face, which extra anions balance (two H₂O in an oxide). Restraints kept it within 21 Å, the anions apart, and each hydrogen on an anion near its face. That potential, with D3's dispersion, laid the sheet on the film and set the stack's height. Then r²SCAN+rVV10 relaxed its atoms for up to about eight steps at Γ, and r²SCAN at one other k-point lined up the sheet and the film's middle by the potentials at their atoms. The insulator's edges are medians over 6 cells of the glass alone, which PET-MAD quenched and r²SCAN relaxed. They are from PBE0 with 1/ε∞ of exact exchange, in one snapshot of PET-MAD's zero-point and 300 K vibrations. The sheet is cut from the 2H crystal, as r²SCAN+rVV10 relaxes that. Its edges are the free sheet's in HSE06, each moved as spin–orbit coupling moves r²SCAN's. The code is our DFT code, but for the crystal, the spin–orbit shifts and the glass's ε∞, which are VASP's.", "check_against_measurements": {"summary": "This method failed its check, against 20 barriers for holes by photoemission on MoS₂ and WS₂ of one or more layers. A change of insulator was 1.31 eV off (root mean square), where 0.5 was allowed and predicting no change gives 1.28. The values were 1.0 eV off, and the worst, one each of TiO₂ and ZnO, 2.5 eV. Three changes of channel on silica were 0.95 eV off, against 0.57. Six conduction edges by internal photoemission were from 0.4 eV too low to 1.4 eV too high. These figures are from before hydrogen was tethered to the anions in the melt. The channel's gap, which the barrier for electrons subtracts, is unchecked, as are the density, the permittivity and the bonds.", "properties": {}}, "caveats": ["The barriers rest on the dipoles of the film's faces, which the potential and the assumed amount of hydrogen set, and the standard errors leave that out. The potential feels no long-range field, and nothing keeps a film unpolarised. So a stack's barriers are for the film's middle, between faces whose own can differ by 2 eV. An insulator that is grown on a sheet may meet it quite differently, and its screening of the sheet's gap isn't included.", "A stack has a gap if r²SCAN gives it over 0.3 eV at its one k-point. The others are averaged in, and the mean is unsound if they are the majority.", "By our own rule, a cell is partly crystallised if its cations' strongest Bragg peak is over half a perfect crystal's. Glassy ones have 0.15 to 0.4 of it, and some lie between.", "The hybrid's gaps of these glasses can miss those of real films by about 2 eV either way. Silica's is 9.9 eV against a measured 8.9 (Afanas'ev and Stesmans, 2000).", "The quick quench leaves defects in some films, such as molecules of water, or silicon with under four anions."], "this_stack": {"electron_barrier_ev": 2.346, "hole_barrier_ev": 0.621, "r2scan_gap_at_one_k_point_ev": 1.138}, "mean_of_all_stacks": {"electron_barrier_ev": 2.758, "hole_barrier_ev": 0.209, "percent_with_a_gap": 100.0}, "partly_crystallised": false, "strongest_bragg_peak_of_the_cations": 0.376, "closest_pair_across_without_hydrogen": {"atoms": "S–O", "angstrom": 2.68}, "hydrogens_on_no_anion": 0, "oxygens_with_two_or_more_hydrogens": 0, "quench_ps": 15.0, "structure_from_learned_potential": {"lattice_angstrom": [[11.0, 0.0, 0.0], [-5.5, 9.526, 0.0], [0.0, 0.0, 23.867]], "sites_fractional": [["Mo", 0.1523, 0.6578, 0.0762], ["S", 0.8217, 0.3254, 0.0107], ["S", 0.8175, 0.3248, 0.1413], ["Mo", 0.3204, 0.9925, 0.0746], ["S", 0.9871, 0.6556, 0.0096], ["S", 0.9843, 0.6587, 0.14], ["Mo", 0.1524, 0.1579, 0.0755], ["S", 0.8187, 0.8244, 0.0085], ["S", 0.8206, 0.8257, 0.1376], ["Mo", 0.3206, 0.4904, 0.0774], ["S", 0.986, 0.1598, 0.0107], ["S", 0.9844, 0.1549, 0.1412], ["Mo", 0.4863, 0.8252, 0.0753], ["S", 0.1541, 0.4884, 0.0135], ["S", 0.153, 0.492, 0.1423], ["Mo", 0.4873, 0.3249, 0.0757], ["S", 0.1538, 0.993, 0.0094], ["S", 0.1497, 0.9877, 0.1386], ["Mo", 0.6524, 0.6571, 0.0744], ["S", 0.3209, 0.3262, 0.0115], ["S", 0.32, 0.3226, 0.1416], ["Mo", 0.8188, 0.9919, 0.0741], ["S", 0.4834, 0.6563, 0.0106], ["S", 0.4882, 0.6596, 0.1408], ["Mo", 0.6529, 0.1596, 0.0749], ["S", 0.3185, 0.8233, 0.0103], ["S", 0.3207, 0.8272, 0.1406], ["Mo", 0.8196, 0.4911, 0.0754], ["S", 0.4873, 0.1596, 0.0098], ["S", 0.4866, 0.1584, 0.1402], ["Mo", 0.9854, 0.8228, 0.0733], ["S", 0.6533, 0.4902, 0.01], ["S", 0.6538, 0.4927, 0.1404], ["Mo", 0.985, 0.3231, 0.0772], ["S", 0.6514, 0.9921, 0.0095], ["S", 0.6532, 0.9941, 0.1394], ["Sc", 0.8843, 0.9504, 0.2885], ["O", 0.0895, 0.9271, 0.5992], ["N", 0.3836, 0.476, 0.6148], ["O", 0.5264, 0.6984, 0.7061], ["Sc", 0.0509, 0.1464, 0.8211], ["N", 0.9816, 0.6323, 0.6626], ["Sc", 0.4314, 0.2377, 0.7248], ["N", 0.2887, 0.9678, 0.3499], ["O", 0.2628, 0.5951, 0.3829], ["Sc", 0.2037, 0.4208, 0.5608], ["O", 0.1315, 0.7441, 0.2571], ["Sc", 0.3709, 0.0566, 0.4883], ["O", 0.4817, 0.1129, 0.6741], ["O", 0.5267, 0.0619, 0.2714], ["O", 0.5017, 0.1951, 0.5625], ["Sc", 0.838, 0.5145, 0.7167], ["N", 0.3458, 0.833, 0.6686], ["O", 0.6206, 0.3944, 0.6733], ["Sc", 0.3448, 0.4667, 0.3612], ["O", 0.7117, 0.7305, 0.6094], ["Sc", 0.6075, 0.9499, 0.301], ["Sc", 0.6703, 0.249, 0.6333], ["O", 0.1379, 0.2148, 0.8977], ["O", 0.1204, 0.564, 0.9082], ["Sc", 0.0685, 0.0984, 0.5949], ["O", 0.8176, 0.1012, 0.3163], ["O", 0.4581, 0.5368, 0.2965], ["Sc", 0.0945, 0.1691, 0.4652], ["Sc", 0.1724, 0.4299, 0.8838], ["Sc", 0.6666, 0.3072, 0.5049], ["Sc", 0.1181, 0.8546, 0.4031], ["Sc", 0.7306, 0.839, 0.7459], ["O", 0.3024, 0.8232, 0.783], ["O", 0.4155, 0.4221, 0.7323], ["O", 0.1984, 0.5912, 0.5926], ["O", 0.2198, 0.142, 0.7819], ["O", 0.0865, 0.6348, 0.5048], ["O", 0.5732, 0.4762, 0.5287], ["O", 0.0591, 0.6601, 0.3702], ["O", 0.9218, 0.9839, 0.6615], ["O", 0.8361, 0.315, 0.7009], ["O", 0.7738, 0.6766, 0.7131], ["O", 0.6966, 0.7689, 0.4883], ["Sc", 0.1424, 0.6789, 0.8444], ["O", 0.4605, 0.1178, 0.7795], ["Sc", 0.2949, 0.9748, 0.6364], ["O", 0.1742, 0.0185, 0.4694], ["O", 0.278, 0.0871, 0.2517], ["Sc", 0.9882, 0.5499, 0.586], ["O", 0.1644, 0.419, 0.2938], ["Sc", 0.0795, 0.0365, 0.7196], ["O", 0.4978, 0.2273, 0.4481], ["O", 0.2596, 0.1776, 0.6596], ["O", 0.2997, 0.5644, 0.4929], ["Sc", 0.3152, 0.9223, 0.2632], ["O", 0.9963, 0.8937, 0.3505], ["N", 0.1437, 0.8618, 0.8667], ["Sc", 0.775, 0.6291, 0.5024], ["O", 0.0566, 0.2756, 0.6163], ["Sc", 0.084, 0.834, 0.524], ["Sc", 0.7572, 0.1448, 0.4039], ["O", 0.3734, 0.7834, 0.299], ["Sc", 0.2588, 0.9805, 0.8043], ["O", 0.7635, 0.478, 0.4509], ["O", 0.5951, 0.7401, 0.8107], ["O", 0.0544, 0.3284, 0.4971], ["Sc", 0.4205, 0.3247, 0.5772], ["Sc", 0.1652, 0.7195, 0.7145], ["O", 0.0676, 0.1288, 0.2883], ["Sc", 0.8605, 0.4689, 0.373], ["O", 0.1834, 0.2623, 0.3905], ["Sc", 0.3797, 0.6755, 0.6446], ["O", 0.8522, 0.767, 0.2536], ["Sc", 0.1704, 0.6119, 0.3046], ["O", 0.3817, 0.481, 0.8587], ["O", 0.6718, 0.846, 0.2471], ["N", 0.8136, 0.3616, 0.5706], ["O", 0.7404, 0.0864, 0.6105], ["O", 0.233, 0.2426, 0.5384], ["O", 0.0551, 0.2324, 0.7302], ["O", 0.4245, 0.2792, 0.3446], ["O", 0.4937, 0.5234, 0.4221], ["O", 0.9228, 0.9665, 0.7802], ["Sc", 0.4983, 0.6049, 0.5002], ["Sc", 0.5822, 0.5662, 0.669], ["Sc", 0.0455, 0.4095, 0.763], ["O", 0.6936, 0.2838, 0.3695], ["Sc", 0.2248, 0.1207, 0.3298], ["Sc", 0.5767, 0.4056, 0.3974], ["Sc", 0.115, 0.5081, 0.4463], ["O", 0.9363, 0.4922, 0.2887], ["O", 0.7495, 0.5648, 0.3408], ["O", 0.294, 0.853, 0.456], ["Sc", 0.2379, 0.359, 0.6809], ["O", 0.0005, 0.5702, 0.7743], ["Sc", 0.8576, 0.1394, 0.6836], ["O", 0.2263, 0.5317, 0.7061], ["Sc", 0.9066, 0.7699, 0.6402], ["Sc", 0.3723, 0.8283, 0.3834], ["O", 0.1565, 0.908, 0.7155], ["Sc", 0.4848, 0.9676, 0.7315], ["Sc", 0.4033, 0.576, 0.7789], ["O", 0.9127, 0.0747, 0.4185], ["O", 0.2903, 0.9118, 0.5559], ["O", 0.9194, 0.0409, 0.5371], ["Sc", 0.0167, 0.2396, 0.3396], ["Sc", 0.8306, 0.8673, 0.4165], ["O", 0.9391, 0.7823, 0.4576], ["Sc", 0.9562, 0.7045, 0.296], ["O", 0.9646, 0.3624, 0.3931], ["O", 0.717, 0.8235, 0.3478], ["O", 0.0057, 0.2978, 0.8328], ["N", 0.5638, 0.9906, 0.381], ["Sc", 0.6553, 0.659, 0.295], ["O", 0.7271, 0.1659, 0.4856], ["O", 0.6875, 0.9957, 0.7277], ["O", 0.4943, 0.7718, 0.5604], ["Sc", 0.7099, 0.8842, 0.5683], ["Sc", 0.5036, 0.1358, 0.3452], ["O", 0.2209, 0.5444, 0.8114], ["O", 0.9091, 0.68, 0.5633], ["Sc", 0.3029, 0.7413, 0.5298], ["Sc", 0.8708, 0.2142, 0.5463], ["H", 0.8854, 0.4294, 0.2585], ["H", 0.2659, 0.1364, 0.221], ["H", 0.6621, 0.8399, 0.2071], ["H", 0.1969, 0.3974, 0.2597], ["H", 0.1918, 0.1853, 0.9196], ["H", 0.4286, 0.4332, 0.8725], ["H", 0.0914, 0.8595, 0.9021], ["H", 0.6135, 0.7417, 0.85]]}, "structure_after_r2scan": {"lattice_angstrom": [[11.0, 0.0, 0.0], [-5.5, 9.526, 0.0], [0.0, 0.0, 23.867]], "sites_fractional": [["Mo", 0.0633, 0.5641, 0.0747], ["S", 0.731, 0.2313, 0.0093], ["S", 0.7293, 0.2299, 0.1404], ["Mo", 0.2297, 0.8969, 0.0757], ["S", 0.8968, 0.5635, 0.0092], ["S", 0.8968, 0.5639, 0.1407], ["Mo", 0.062, 0.0623, 0.0763], ["S", 0.7296, 0.7293, 0.0085], ["S", 0.7265, 0.7272, 0.1386], ["Mo", 0.2291, 0.3969, 0.0748], ["S", 0.8982, 0.0641, 0.0095], ["S", 0.8939, 0.0614, 0.1409], ["Mo", 0.3951, 0.7296, 0.0726], ["S", 0.0617, 0.3959, 0.0096], ["S", 0.063, 0.3973, 0.1406], ["Mo", 0.3972, 0.2298, 0.0765], ["S", 0.063, 0.8973, 0.0103], ["S", 0.0616, 0.8946, 0.1413], ["Mo", 0.5612, 0.5621, 0.0735], ["S", 0.2298, 0.2267, 0.0123], ["S", 0.2301, 0.2329, 0.1411], ["Mo", 0.7291, 0.8962, 0.0738], ["S", 0.3936, 0.561, 0.0075], ["S", 0.3966, 0.5652, 0.1391], ["Mo", 0.5633, 0.0642, 0.0739], ["S", 0.2278, 0.7327, 0.0092], ["S", 0.2322, 0.7293, 0.1396], ["Mo", 0.7303, 0.3973, 0.075], ["S", 0.3951, 0.064, 0.0096], ["S", 0.3988, 0.0621, 0.1407], ["Mo", 0.8958, 0.7293, 0.075], ["S", 0.5618, 0.394, 0.0095], ["S", 0.5642, 0.3989, 0.1408], ["Mo", 0.8961, 0.2293, 0.0753], ["S", 0.5635, 0.898, 0.0077], ["S", 0.5595, 0.8956, 0.1379], ["Sc", 0.8995, 0.9757, 0.2916], ["O", 0.1207, 0.9565, 0.5988], ["N", 0.4112, 0.505, 0.6126], ["O", 0.5605, 0.7296, 0.7035], ["Sc", 0.0838, 0.1773, 0.818], ["N", 0.0125, 0.6625, 0.6638], ["Sc", 0.4671, 0.2696, 0.7243], ["N", 0.3066, 0.9954, 0.3509], ["O", 0.2808, 0.6204, 0.3837], ["Sc", 0.2242, 0.4437, 0.5612], ["O", 0.1469, 0.767, 0.2568], ["Sc", 0.3893, 0.0795, 0.4866], ["O", 0.5172, 0.1451, 0.6732], ["O", 0.5398, 0.09, 0.2728], ["O", 0.5029, 0.205, 0.5592], ["Sc", 0.8718, 0.5516, 0.7201], ["N", 0.3807, 0.8655, 0.6671], ["O", 0.6572, 0.4248, 0.6792], ["Sc", 0.3629, 0.4916, 0.3637], ["O", 0.7406, 0.755, 0.6082], ["Sc", 0.6211, 0.9775, 0.3014], ["Sc", 0.7141, 0.2825, 0.6407], ["O", 0.1812, 0.2476, 0.8939], ["O", 0.1797, 0.6001, 0.9104], ["Sc", 0.0918, 0.1227, 0.5938], ["O", 0.8319, 0.1258, 0.3185], ["O", 0.4761, 0.5635, 0.2989], ["Sc", 0.1113, 0.1911, 0.4655], ["Sc", 0.2175, 0.4598, 0.8808], ["Sc", 0.6786, 0.3301, 0.5074], ["Sc", 0.1334, 0.8788, 0.4029], ["Sc", 0.7653, 0.8697, 0.7446], ["O", 0.3396, 0.8518, 0.7823], ["O", 0.4473, 0.4535, 0.7296], ["O", 0.2247, 0.6172, 0.5932], ["O", 0.2541, 0.1704, 0.7808], ["O", 0.1079, 0.6539, 0.5056], ["O", 0.5976, 0.4916, 0.5313], ["O", 0.0775, 0.6874, 0.3686], ["O", 0.9526, 0.0106, 0.6622], ["O", 0.8749, 0.3483, 0.7023], ["O", 0.8054, 0.7071, 0.7129], ["O", 0.7169, 0.7878, 0.4905], ["Sc", 0.1862, 0.7107, 0.8454], ["O", 0.4951, 0.1479, 0.7785], ["Sc", 0.3338, 0.0092, 0.6325], ["O", 0.1918, 0.0439, 0.4695], ["O", 0.2695, 0.0957, 0.2503], ["Sc", 0.0137, 0.5745, 0.5873], ["O", 0.1828, 0.4452, 0.2939], ["Sc", 0.1176, 0.0666, 0.7183], ["O", 0.5195, 0.2477, 0.445], ["O", 0.2946, 0.2099, 0.6577], ["O", 0.3216, 0.585, 0.4932], ["Sc", 0.3292, 0.9495, 0.2657], ["O", 0.013, 0.9213, 0.3518], ["N", 0.1875, 0.8937, 0.8675], ["Sc", 0.7986, 0.6514, 0.5051], ["O", 0.0835, 0.3, 0.6189], ["Sc", 0.1099, 0.857, 0.5234], ["Sc", 0.7744, 0.1688, 0.4048], ["O", 0.3895, 0.8099, 0.2994], ["Sc", 0.295, 0.0096, 0.8024], ["O", 0.7805, 0.4998, 0.4518], ["O", 0.6264, 0.7727, 0.8089], ["O", 0.0728, 0.3509, 0.4986], ["Sc", 0.4349, 0.3404, 0.5789], ["Sc", 0.2006, 0.7515, 0.7139], ["O", 0.0815, 0.155, 0.2883], ["Sc", 0.8803, 0.4951, 0.3756], ["O", 0.1982, 0.2872, 0.3905], ["Sc", 0.411, 0.7049, 0.6426], ["O", 0.8696, 0.7951, 0.2541], ["Sc", 0.1867, 0.6362, 0.3051], ["O", 0.4217, 0.5072, 0.8523], ["O", 0.689, 0.8734, 0.2493], ["N", 0.8339, 0.3878, 0.572], ["O", 0.7709, 0.1183, 0.6131], ["O", 0.2521, 0.2677, 0.5385], ["O", 0.0909, 0.2624, 0.7314], ["O", 0.4401, 0.3034, 0.3446], ["O", 0.5114, 0.5441, 0.425], ["O", 0.9579, 0.9956, 0.7785], ["Sc", 0.5188, 0.6212, 0.5049], ["Sc", 0.6138, 0.5936, 0.6682], ["Sc", 0.0775, 0.4409, 0.7628], ["O", 0.7152, 0.3102, 0.3682], ["Sc", 0.2393, 0.1463, 0.3307], ["Sc", 0.5971, 0.4324, 0.3974], ["Sc", 0.1358, 0.5293, 0.4481], ["O", 0.9525, 0.5145, 0.2902], ["O", 0.7672, 0.5908, 0.3416], ["O", 0.3013, 0.8721, 0.4552], ["Sc", 0.2679, 0.3887, 0.6803], ["O", 0.0374, 0.6041, 0.7757], ["Sc", 0.8954, 0.1685, 0.6835], ["O", 0.26, 0.5632, 0.7056], ["Sc", 0.9384, 0.7995, 0.64], ["Sc", 0.386, 0.8517, 0.3836], ["O", 0.1946, 0.9396, 0.7152], ["Sc", 0.5201, 0.9981, 0.7305], ["Sc", 0.4365, 0.6099, 0.7751], ["O", 0.9281, 0.0963, 0.42], ["O", 0.3142, 0.9303, 0.5545], ["O", 0.9396, 0.0649, 0.5373], ["Sc", 0.0328, 0.2676, 0.3395], ["Sc", 0.8479, 0.8884, 0.4184], ["O", 0.9592, 0.8035, 0.4587], ["Sc", 0.971, 0.7261, 0.2955], ["O", 0.9834, 0.3876, 0.3946], ["O", 0.7341, 0.8467, 0.3502], ["O", 0.0419, 0.3308, 0.8328], ["N", 0.579, 0.0138, 0.3831], ["Sc", 0.6731, 0.6855, 0.2968], ["O", 0.7428, 0.1902, 0.4869], ["O", 0.723, 0.0273, 0.7276], ["O", 0.5187, 0.794, 0.5602], ["Sc", 0.7338, 0.9061, 0.5674], ["Sc", 0.5209, 0.164, 0.3485], ["O", 0.2561, 0.575, 0.8102], ["O", 0.9383, 0.7063, 0.5645], ["Sc", 0.3262, 0.7627, 0.5289], ["Sc", 0.8871, 0.237, 0.5454], ["H", 0.8962, 0.4436, 0.2631], ["H", 0.2086, 0.1121, 0.2265], ["H", 0.6837, 0.8661, 0.2092], ["H", 0.2219, 0.4243, 0.2615], ["H", 0.2518, 0.2284, 0.9081], ["H", 0.4628, 0.4495, 0.8597], ["H", 0.1435, 0.897, 0.9045], ["H", 0.6415, 0.768, 0.8483]]}, "definitions": "The barrier for holes is the channel's valence edge less the insulator's, and that for electrons is the insulator's conduction edge less the channel's. By our own rule, the glass's valence edge passes over one filled level for every 20 anions, which in oxides usually puts it 0.2 to 0.7 eV under the highest, and with nitrogen can put it further. Its conduction edge passes over up to as many empty levels that are spread over fewer than ten atoms.", "run_times": ["r²SCAN and HSE06 on the channel in our DFT code, 2 runs (3 to 12 atoms): 8 to 30 s each on 16 vCPUs (AMD EPYC, Intel Xeon).", "melt, quench and vibrations of the glass with PET-MAD, 6 runs (107 atoms): 2,250 to 2,379 s each on 4 vCPUs (AMD EPYC).", "r²SCAN relaxation of the glass in our DFT code, 6 runs (107 atoms): 133 to 619 s each on 16 vCPUs (AMD EPYC, Intel Xeon).", "levels of the glass in our DFT code, once with HSE06 and twice with dielectric-dependent PBE0, 6 runs (107 atoms): 190 to 621 s each on 16 vCPUs (AMD EPYC, Intel Xeon).", "melt and quench of the film with PET-MAD, 16 runs (131 atoms): 972 to 2,315 s each on 4 vCPUs (AMD EPYC, Intel Xeon).", "relaxation of the sheet on the film with PET-MAD and D3, 16 runs (167 atoms): 292 to 710 s each on 4 vCPUs (AMD EPYC, Intel Xeon).", "r²SCAN+rVV10 relaxation of the stack in our DFT code, 16 runs (167 atoms): 60 to 296 s each on 16 vCPUs (AMD EPYC, Intel Xeon)."]}